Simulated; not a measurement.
{"formula": "CsF4", "space_group": "P2_1/c", "property": "orbital make-up of the electronic states", "method": {"name": "r²SCAN, with Löwdin's projections of the states", "program": "our DFT code", "known_error": "In our tests on 61 crystals, our DFT code and VASP agreed within 0.05 eV on a centre and 1 point on a share nine times in ten, but another choice of orbitals often changes a share by 10 to 60% of itself, and typically moves a centre by 0.1 eV, or by 0.3 for an early metal's d and 0.7 for a metal's p."}, "notes": ["Our DFT code projects the states on free atoms' orbitals, made orthogonal by Löwdin's method, and our own script averages over energy, so counts and shares are approximate.", "A shell's centre is the mean energy of the middle 80% of its filled states, over all its element's atoms, and its marks are the means around their 10% and 90% points. Its count includes its share of the bonds, so a formally empty shell has one too.", "What a shell has below the lowest energy that is counted, as in the 2s bands of N, O and F, is left out, so its count can be short.", "Energies are from the valence-band top, and states are counted down to −12 eV, or −17 for Cs 5p. A shell may have gaps between its marks, so its centre is a mean and needn't be a level. Weight in a distant band can pull a mark far out, and the centre too.", "The shares of the highest filled and the lowest empty state are means over any states that are degenerate with them. Those within 0.3 eV can differ, since a flatter band nearby can outweigh that state.", "The rest of the states lies in shells that aren't named, such as most elements' outer s, or in no orbital, as between the atoms. Most metals' empty p shells aren't projected on, so their neighbours' counts and shares take in part of that weight.", "The empty d shell of Cs isn't projected on, so the other atoms' shares take in part of that weight.", "These states are calculated without spin–orbit coupling, which would split Cs 5p.", "The remaining notes are on the crystal's structure and ground state.", "DFT overbinds the F₃⁻ ion. In our test of the free ion, F⁻ and F₂ bind by 1.03 eV in CCSD(T), but by 1.76 in r²SCAN and 1.24 in HSE06. So a crystal that holds it can seem more stable than it is, by about that difference for each ion. In our tests on three salts of Br₃⁻ and I₃⁻, which are measured from the solid halogens, r²SCAN and HSE06 differed by under 0.1 eV, against 0.6 to 0.7 for those of F₃⁻.", "The gap of a halide in r²SCAN is typically 25 to 35% too narrow, by our tests."], "caution": "The crystal's structure or ground state is in some doubt; see the notes after the results.", "values": {"filled_shells": {"Cs 5p": {"electrons_per_atom": 6.0, "centre_eV": -4.09, "lower_mark_eV": -4.7, "upper_mark_eV": -2.9}, "F 2p": {"electrons_per_atom": 5.2, "centre_eV": -1.98, "lower_mark_eV": -5.2, "upper_mark_eV": -0.1}}, "shares_within_0.3_eV_of_the_valence_band_top_percent": {"F 2p": 98, "the rest": 2}, "shares_within_0.3_eV_of_the_conduction_band_bottom_percent": {"F 2p": 97, "the rest": 3}, "shares_of_the_highest_filled_state_percent": {"F 2p": 96, "the rest": 4}, "shares_of_the_lowest_empty_state_percent": {"F 2p": 95, "the rest": 5}}, "structure": {"cell": {"a": 8.194, "b": 5.886, "c": 9.098, "beta": 111.79}, "sites": [["Cs", "4e", 0.2565, 0.1497, 0.2821], ["F", "4e", 0.04, 0.6087, -0.009], ["F", "4e", 0.1359, 0.5552, 0.4389], ["F", "4e", 0.32, 0.6553, 0.4092], ["F", "4e", 0.502, 0.2471, 0.6231]], "relaxed_in": "r²SCAN", "starting_structure": "a calculated one from the Open Quantum Materials Database"}, "ground_state": {"method": "r²SCAN", "program": "our DFT code", "energy_above_hull_meV_per_atom": 18, "magnetic_order": "none"}, "notes_on_the_results": {"notes": ["The highest energy at which Cs 5p holds most of the states is −3.74 eV, and the next band begins 0.90 eV above that.", "The remaining notes are on the crystal's structure and ground state.", "The crystal's relaxation moved far from the starting structure."]}, "run_times": {"this_property": ["Our DFT code, r²SCAN single point with density of states (20 atoms, 60 k-points, 560-point k-mesh for the density of states): 37 s on 16 vCPUs (Intel Xeon)."]}}